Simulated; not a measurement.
{"formula": "Ta3IrAl2C", "space_group": "Fd-3m", "property": "relaxed structure and formation energy", "method": {"name": "r²SCAN", "program": "dft", "known_error": "On alloys and other crystals with few anions or none in our tests, it missed measured formation enthalpies by 0.05 eV per atom and volumes by 1.5% on average. Its competing phases and elements may have used any of our builds. Put on one zero, their energies agreed within 0.13 meV per atom in nine of ten, but about one magnetic run in fifty ended in another state."}, "notes": ["A learned potential took the relaxation's first steps, and DFT finished it. No distortion of lower symmetry was looked for, except any that an order of spins or orbitals brings, so the crystal may be unstable against one.", "The values with spin–orbit coupling rest on a further run, with no atom moved. All the others leave it out.", "The hull is built from a list of measured and predicted phases of these elements, in the same method. Most of those were relaxed by a learned potential and then loosely by DFT, which in a few left the potential's cell as it was.", "In our tests the cohesive energies of 22 transition metals missed by 0.4 eV per atom on average, and a compound carries its elements' errors in proportion.", "The states at the Fermi level are averaged over about 0.1 eV.", "Our list of phases has no other structure of this formula, so none was compared."], "structure": {"origin_choice": 2, "cell": {"a": 11.691}, "sites": [["Ta", "48f", 0.4384, 0.125, 0.125], ["Ir", "16c", 0, 0, 0], ["Al", "32e", 0.2082, 0.2082, 0.2082], ["C", "16d", 0.5, 0.5, 0.5]], "relaxed_in": "r²SCAN", "before_relaxation": {"source": "a guess, made by putting other elements into another crystal's structure, and relaxing or resizing it with learned potentials", "space_group": "Fd-3m", "origin_choice": 2, "cell": {"a": 11.68}, "sites": [["Ta", "48f", 0.4392, 0.125, 0.125], ["Ir", "16c", 0, 0, 0], ["Al", "32e", 0.2086, 0.2086, 0.2086], ["C", "16d", 0.5, 0.5, 0.5]]}}, "values": {"formation_energy_eV_per_atom": -0.82, "energy_above_hull_meV_per_atom": 0, "cohesive_energy_eV_per_atom": 7.36, "band_gap_eV": 0.0, "states_at_fermi_level_per_eV_per_atom": 0.31, "unenhanced_sommerfeld_coefficient_mJ_per_K2_per_mol_of_atoms": 0.74, "density_g_per_cm3": 13.32, "volume_Å3_per_atom": 14.27, "magnetic_order": "none", "formation_energy_with_spin_orbit_eV_per_atom": -0.823, "band_gap_with_spin_orbit_eV": 0.0, "states_at_fermi_level_with_spin_orbit_per_eV_per_atom": 0.32, "dimensions_of_bonding": 3, "is_polar": false, "nearest_neighbours_Å": {"Ta–C": 2.19, "Ir–Al": 2.53}, "neighbours": {"Ta": "2 C at 2.19 Å (142° apart), 4 Al (2 at 2.77 and 2 at 3.02 Å), 2 Ir at 3.02 Å and 8 Ta (4 at 3.08 and 4 at 3.11 Å)", "Ir": "6 Al at 2.53 Å and 6 Ta at 3.02 Å [icosahedron]", "Al": "3 Ir at 2.53 Å, 3 Al at 2.75 Å and 6 Ta (3 at 2.77 and 3 at 3.02 Å) [icosahedron]", "C": "6 Ta at 2.19 Å [CTa₆ octahedron]"}, "lowest_mixture_of_other_formulas": [{"formula": "Ta2C", "space_group": "P-3m1", "share_of_atoms": 0.429, "formation_energy_eV_per_atom": -0.698, "structure_is_from": "the Materials Project"}, {"formula": "Ta2IrAl3", "space_group": "P6_3/mmc", "share_of_atoms": 0.429, "formation_energy_eV_per_atom": -0.652, "structure_is_by_analogy": true}, {"formula": "IrAl", "space_group": "Pm-3m", "share_of_atoms": 0.143, "formation_energy_eV_per_atom": -1.037, "structure_is_from": "the Materials Project"}], "energy_above_that_mixture_meV_per_atom": -93}, "notes_on_the_results": {"notes": ["The formation energy is relative to bcc Ta, fcc Ir, fcc Al and graphite.", "The relaxed crystal is itself among the listed phases, one built by analogy with a form of Ta₃CoAl₂C.", "No lower state came from starting with parallel or opposed spins."]}, "run_times": {"relaxation_and_ground_state": ["The learned potential PET-MAD, first guess at the structure, which DFT may not use (28 atoms): 15 s on 4 vCPUs (AMD EPYC).", "r²SCAN single point, 4 runs (28 atoms): from 14 s (108 k-points, light settings) to 38 s (6×6×6 k-mesh) on 4 vCPUs, summing to 88 s.", "r²SCAN single point, 6 runs (spin-polarised, light settings): from 8 s (28 atoms, 5×5×5 k-mesh) to 51 s (56 atoms, 54 k-points) on 16 vCPUs (AMD EPYC), summing to 2.3 min.", "r²SCAN relaxation (28 atoms, 5×5×5 k-mesh, 5 steps): 11 s on 16 vCPUs (AMD EPYC).", "r²SCAN single point with band energies (28 atoms, 5×5×5 k-mesh, bands at 29 k-points): 11 s on 16 vCPUs (AMD EPYC).", "r²SCAN single point with density of states (28 atoms, 4×4×4 k-mesh, 8×8×8 k-mesh for the density of states): 13 s on 16 vCPUs (AMD EPYC).", "r²SCAN+SOC single point with density of states (28 atoms, 4×4×4 k-mesh, 8×8×8 k-mesh for the density of states): 25 s on 16 vCPUs (AMD EPYC).", "Together these used 60 vCPU-minutes."]}}